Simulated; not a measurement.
{"formula": "ZrPdGe", "space_group": "Pnma", "property": "electric field gradients and quadrupole couplings", "method": {"name": "r²SCAN", "program": "our DFT code", "known_error": "In our tests on 74 crystals, 83 quadrupole couplings of various elements lay typically 10% from the measured ones, and within 25% four times in five, though small ones can be far off."}, "notes": ["The gradients are for atoms at rest. Vzz is the tensor's principal value of largest size. A coupling is the size of eQVzz/h, for the isotope's tabulated quadrupole moment Q (Stone, IAEA, INDC(NDS)-0833, 2021).", "The gradient at Pd is what is left of large parts that cancel. In our repeats of gradients over 0.3 × 10²¹ V/m² that passed our other checks, our DFT code's and VASP's sizes differed by over a quarter at 3 of 36 sites of Pd and 12 of 55 of Pt."], "caution": "Some of these results are doubtful; see the notes after them.", "structure": {"cell": {"a": 6.707, "b": 3.963, "c": 7.736}, "sites": [["Zr", "4c", 0.0299, 0.25, 0.1849], ["Pd", "4c", 0.1412, 0.25, 0.5614], ["Ge", "4c", 0.2521, 0.25, 0.8773]], "relaxed_in": "r²SCAN", "starting_structure": "a calculated one from the Materials Project"}, "values": {"sites": {"Zr": {"Vzz_1e21_V_per_m2": -3.07, "asymmetry": 0.03, "isotope": "91Zr", "quadrupole_coupling_size_MHz": 13.0, "highest_NQR_line_MHz": 3.91}, "Pd": {"Vzz_1e21_V_per_m2": -1.4, "asymmetry": 0.79, "isotope": "105Pd", "quadrupole_coupling_size_MHz": 22.3, "highest_NQR_line_MHz": 6.11}, "Ge": {"Vzz_1e21_V_per_m2": 5.49, "asymmetry": 0.12, "Vzz_axis": "at 52° to its shortest bond (to Pd)", "isotope": "73Ge", "quadrupole_coupling_size_MHz": 26.0, "highest_NQR_line_MHz": 4.33}}}, "ground_state": {"method": "r²SCAN", "program": "our DFT code", "energy_above_hull_meV_per_atom": 0, "magnetic_order": "none"}, "notes_on_the_results": {"notes": ["Among the atoms of Ge, Vzz lies along 2 different directions.", "By Löwdin's projections, Ge's p orbital along the axis of Vzz holds 1.05 electrons, and the two across it 1.10 each on average. These counts move charge from anions to cations, so they compare only between sites with like neighbours, and to about 0.03 electron. In our tests an imbalance of under 0.2 electron followed the gradient poorly.", "At Zr and Pd, a coarser mesh of k-points may change the gradient by up to a quarter, or by 0.04 × 10²¹ V/m² where it is small."]}, "run_times": {"this_property": ["Our DFT code, r²SCAN single point with electric field gradients, 2 runs (12 atoms): 9 s (450 k-points) and 16 s (896 k-points) on 16 vCPUs (AMD EPYC).", "Our DFT code, r²SCAN single point (12 atoms, 450 k-points): 16 s on 16 vCPUs (AMD EPYC).", "Together these used 11 vCPU-minutes."]}}